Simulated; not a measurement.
{"formula": "C7H2NBr2Cl", "space_group": "P2_1/m", "property": "refractive index and optical absorption", "method": {"name": "r²SCAN+rVV10 by independent particles, moved to HSE06's gap, without excitons, local fields, phonons or spin–orbit coupling", "program": "dft", "known_error": "In our tests on three crystals of molecules or rare-gas atoms the refractive index was 6 to 9% too high, partly because their relaxed cells are denser than the measured ones."}, "notes": ["Local fields, which are strong in a molecule or a molecular ion, would lower the index most along its bonds, and can halve the birefringence.", "The onsets rest on HSE06's gap, which is too narrow in such crystals, and leave out excitons, which lower a real edge and so take back much of that error, or reverse it. In our two tests, that gap lay 0.3 and 0.4 eV above the measured edge of absorption.", "Coordinates of k are in the reciprocal axes of the conventional cell.", "The remaining notes are on the crystal's structure and ground state.", "In a crystal of molecules, the gap in r²SCAN+rVV10 was typically 35 to 45% narrower than by G₀W₀ in our tests."], "structure": {"cell": {"a": 4.717, "b": 10.022, "c": 8.5, "beta": 93.31}, "sites": [["C", "2e", 0.1129, 0.25, 0.3016], ["C", "2e", 0.3358, 0.25, 0.4206], ["C", "2e", 0.6726, 0.25, 0.0703], ["C", "4f", 0.0015, 0.1296, 0.24], ["C", "4f", 0.2186, 0.6286, 0.8749], ["H", "4f", 0.3016, 0.535, 0.921], ["N", "2e", 0.5181, 0.25, 0.5177], ["Br", "4f", 0.1633, 0.533, 0.3101], ["Cl", "2e", 0.3977, 0.25, 0.9274]], "relaxed_in": "r²SCAN+rVV10", "starting_structure": "a measured one from the Crystallography Open Database"}, "values": {"refractive_index_at_long_wavelengths": 1.9, "electronic_permittivity": 3.62, "refractive_index_at_589_nm": 1.97, "refractive_index_at_589_nm_by_polarisation": {"at 41° from c": 1.58, "along b": 2.04, "at 44° from a": 2.23}, "birefringence_at_long_wavelengths": 0.57, "birefringence_at_589_nm": 0.652, "abbe_number": 18, "onset_of_direct_absorption_at_1_per_μm_eV": 4.12, "onset_above_band_gap_eV": 0.1, "onset_of_direct_absorption_at_10_per_μm_eV": 4.23, "direct_absorption_at_589_nm_per_μm": 0, "efficiency_of_an_ideal_solar_cell_0.5_μm_thick_by_direct_absorption_percent": 0.0}, "ground_state": {"method": "r²SCAN+rVV10", "program": "dft", "energy_above_hull_meV_per_atom": 309, "magnetic_order": "none"}, "notes_on_the_results": {"notes": ["Every transition is moved up by 0.75 eV, which makes the least direct gap 4.08 eV, as in HSE06. The band gap in HSE06 is 4.02 eV, and without phonons nothing is absorbed between the two.", "The transition across r²SCAN+rVV10's least direct gap, at the zone-boundary point k = (0.5, 0, −0.5), is forbidden or nearly so: its Kane energy 2|p|²/m is under 0.01 eV. The first transition at that point whose mean Kane energy is 1 eV or more lies 0.45 eV higher.", "Some polarisation reaches 1 per μm at 4.11 eV, and at 4.46 eV all of them do, a spread of 0.35 eV. The first polarisation lies along b and the last at 33° from c, 90° apart.", "Up to 11 eV, the mean ε₂, smoothed by 0.1 eV, has 5 peaks, of which the lowest in energy and the most prominent are 4.9 at 4.6 eV, 5.4 at 5.3 eV, 2.7 at 8.0 eV and 3.1 at 8.6 eV."]}, "run_times": {"this_property": ["HSE06 single point with band energies (26 atoms, 16 k-points, bands at 4 k-points): 16 s on 16 vCPUs (AMD EPYC).", "r²SCAN+rVV10 single point with independent-particle optics (26 atoms, 54 k-points, 140 bands, k·p interpolation between the k-points): 27 s on 16 vCPUs (AMD EPYC).", "r²SCAN+rVV10 single point with independent-particle optics (26 atoms, 54 k-points, 1 k-point for the optics, 43 empty bands): 18 s on 16 vCPUs (AMD EPYC).", "Together these used 16 vCPU-minutes."]}}